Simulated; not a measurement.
{"title": "GeCl₄ leaving (*Ge)GeCl₃, with a neighbour's Cl, on Ge(111), with one Cl on each top Ge atom (after 2 HCl)", "sort": "elimination of a saturated product", "process": "chemical etching, by neutral molecules or atoms in a vacuum, with no ions, light or solvent", "equation": "(*Ge)GeCl₃ + *Ge–Cl → *Ge–*Ge + GeCl₄(g), where the two that stay were already bonded before the step", "notation": "A star marks an atom that is bound to the rest of the solid, a dot a dangling bond, and (g) one molecule or atom in the gas.", "surface": "Ge(111), with one Cl on each top Ge atom. The surface had already been through (*Ge)₃GeCl + HCl(g) → (*Ge)₂GeCl₂ + *GeH. Then came (*Ge)₂GeCl₂ + HCl(g) → (*Ge)GeCl₃ + *GeH. Each earlier step gave the lowest such product that a search found, whatever its barrier.", "series": [{"series": "A surface atom takes a neighbour's end group (the atom's end groups: Cl₃; the atom's bonds to the solid: 1; the earlier steps: 2 × HCl; the group that moves: Cl)", "what_changes": "the surface and its site", "here": "Ge(111), with one Cl on each top Ge atom; site 1; (*Ge)GeCl₃"}], "method": {"slab": "The slab was cut from the bulk crystal, with 3 bilayers and an H-capped back. The lowest bilayer and its H are held. For this record DFT relaxed all but the 27 held atoms of the slab's 76 (Ge₅₄H₁₁Cl₁₁), in a periodic cell of 12.00 by 12.00 Å at 120° (1.25 nm²) that is 27.5 Å high.", "dft": "Plane-wave PAW DFT, with a cutoff of 510 eV (around which the plane waves fade out), a 2×2 mesh of k-points shifted from Γ by 0.5 and 0.5 of a step, Gaussian smearing of 0.01 eV and a dipole correction. Each gas is one molecule in a box, at the same cutoff. Structures were converged on r²SCAN+rVV10's own forces, to 0.03 eV/Å unless a doubt says otherwise, by our optimiser, in which a learned potential only chooses the next point. Each energy is then a single point with a search for lower electronic states, magnetic ones included. The values in HSE06-D3(BJ), rev-vdW-DF2 and RPBE are such single points on r²SCAN+rVV10's structures, and not those methods' own minima or saddles. RPBE has no dispersion term, so can put a state that dispersion binds, as it does a large adsorbed molecule, far too high.", "search": "Paths were searched with the potential PET-MAD (PET-MAD-S 1.6, learned from r²SCAN without spin), with D3(BJ) added. From 3 choices of reacting atoms it relaxed 80 poses with the bonds half made, tried to climb from 10 of them to saddles, and drove the bonds from 26 other starts, and found 0 paths. 2 of the lowest paths were then tried in DFT. The record gives the lowest, preferring those without side reactions. Each saddle has a negative curvature in DFT, and was followed down on both sides. A lower path, or another reaction altogether, may exist. Beside those counts, a second search from 27 new starts, with another learned potential, offered DFT two further paths. The path that is given came from it. The lowest product was also sought by a second search, from new starts.", "clusters": "A value “on a cluster” is the slab's in HSE06-D3(BJ), plus the named method's less HSE06-D3(BJ)'s on H12Cl4Ge7, which is cut from each structure around the reacting atoms, with H on its 12 cut bonds. A gas is its own cluster. Those runs are the DFT code's, all-electron and scalar-relativistic, with the functionals in x2c-TZVPPall with added diffuse functions, and with no counterpoise correction. Whatever the cluster leaves out, such as most of a molecule's binding by dispersion, stays the hybrid's. As a test of the cut, the change from r²SCAN+rVV10 to HSE06-D3(BJ) in the reaction energy differs by 0.10 eV between cluster and slab, or 36% of that value.", "zero_point_terms": "They are harmonic, from the vibrations of 11 atoms at and around the reacting bonds, with all the others held.", "warnings": "The optimiser's points go through the program's interface for dynamics, which can warn of a trajectory's energy whenever the search jumps to an unrelated structure. A real change of electronic state at a given structure shows against its single point, and is then listed as a doubt."}, "known_errors": ["Against seven measured activation energies of eliminations from silanes, halodisilanes and germanes in the gas, r²SCAN+rVV10 with zero-point terms was off by 0.18 eV on average (8%), and missed our mark on the changes between like reactions (0.28 eV off, or about 100% of their mean size). On those molecules ωB97M-V (7%) and CCSD(T) (5%) met our marks. Taking SiF₂, SiCl₂, GeCl₂ or GeBr₂ out of a whole dimer on a perfect (100) terrace needed about twice the energy that their measured desorption temperatures imply (2.1 eV or 93% more, for an assumed prefactor of 10¹⁴ per second), which missed our mark, so a real face probably loses them by another route.", "In a random 44 steps with a whole barrier, a harder search from another seed moved that by a mean 0.04 eV (3%), and lowered no highest saddle by over 0.05 eV, but in two it found only a barrier 0.3 or 0.5 eV (5 or 48%) higher. Of eight with a partial or stray path, it lowered one by 1.05 eV (75% of those barriers' mean). Of 11 with no barrier, it gave a saddle in one. ", "Energies are electronic ones, extrapolated to no smearing, with no zero-point, thermal or entropy terms and no spin–orbit coupling. They hold for this slab and coverage, and the slab's size wasn't varied for this case.", "A surface that earlier steps prepared may not be in its lowest form. ", "The earlier steps leave the group in a pit, where its neighbours' new atoms can press on it, and its leaving relieves that strain. "], "doubts": ["Some of these results are doubtful; see the notes after them."], "reacting_bonds": {"mechanism_searched": "The reacting Ge atom takes Cl from a nearby atom, and leaves. The two atoms that lose a bond are free to join.", "site_and_mechanism": "from a nearby atom", "bonds_to_form": ["Ge46–Cl67"], "bonds_to_break": ["Ge49–Cl67", "Ge46–Ge40"], "pairs_that_the_search_drew_together": ["Ge49–Ge40"]}, "outcome": "Two saddles were found on the path. After that the new bonds are made, but what leaves had to be dragged off, and fell back when it was let go, so the path's end is no minimum. The step's largest rise is from intermediate 3 to the products apart.", "values": [{"quantity": "barrier", "definition": "The energy of saddle 1 less that of the surface before the step. It's the path's largest rise from a minimum to a later saddle.", "eV": {"r²SCAN+rVV10": 0.4, "HSE06-D3(BJ)": 0.47, "rev-vdW-DF2": 0.11, "RPBE": -0.45, "ωB97M-V on a cluster": null}, "agreement": "The slab's 3 methods with dispersion span 0.36 eV, or 90% of r²SCAN+rVV10's value. RPBE, without dispersion, has the opposite sign to r²SCAN+rVV10.", "zero_point_term_to_add_eV": {"r²SCAN+rVV10": -0.04}}, {"quantity": "largest rise", "definition": "Each method's own largest rise from one state to a later one, between the reactants and the products, among the states that it calculated. In r²SCAN+rVV10 it's from intermediate 3 to the products apart.", "eV": {"r²SCAN+rVV10": 0.47, "HSE06-D3(BJ)": 0.68, "rev-vdW-DF2": 0.31, "RPBE": 0.0, "ωB97M-V on a cluster": 0.65}, "agreement": "The slab's 3 methods with dispersion span 0.37 eV, or 79% of r²SCAN+rVV10's value.", "zero_point_term_to_add_eV": {"r²SCAN+rVV10": -0.02}}, {"quantity": "reaction energy", "definition": "The energy of the products apart less that of the surface before the step. It's negative where the step releases energy. The surface after is the lowest of 2 relaxed forms.", "eV": {"r²SCAN+rVV10": 0.26, "HSE06-D3(BJ)": 0.43, "rev-vdW-DF2": -0.06, "RPBE": -2.06, "ωB97M-V on a cluster": 0.32}, "agreement": "The slab's 3 methods with dispersion disagree on the sign, and span 0.49 eV, or 188% of r²SCAN+rVV10's value. RPBE, without dispersion, has the opposite sign to r²SCAN+rVV10.", "zero_point_term_to_add_eV": {"r²SCAN+rVV10": -0.04}}], "notes": ["Where two minima follow each other on the path, the saddle between them wasn't located. They can differ in conformation or in bonding.", "A separate search over sites and conformers found no product of this equation alone that lies more than 0.05 eV below this path's.", "HSE06-D3(BJ)'s values, and those on a cluster that build on them, are less sure, since the program warned of saddle 2 (cancelled moments, gap may close).", "ωB97M-V on a cluster gave no energy for saddle 1 and saddle 2. A closed shell or a doublet on the cluster can't stand for the slab's spin."], "states": {"about": "All of these are r²SCAN+rVV10's, unless a key names another method. An atom's number is its place in the cell, and a bonded neighbour is any atom within about 1.3 times the sum of the covalent radii, which at a saddle can be a mere contact. Energies count from the surface before the step, with any arriving gas far away. An imaginary wavenumber is from DFT's curvature along a direction that the optimiser's model gave, so its size is a lower limit. Bader's charges are left out where their basins were doubtful, and on a slab with covalent bonds between like atoms, where their signs can mislead. Löwdin's are on another scale, and are too positive by the electrons that their orbitals miss, as their mean shows. Atoms' moments are Hirshfeld's. A slab's gap and edges are those of the whole thin slab at its k-points, surface states and underside included, so they aren't the material's own. Those points omit Γ, so they can overstate even the slab's gap, and serve only to compare states. Where a molecule has no bound empty level, its LUMO is a state of its box. The dipole is the whole cell's, and is positive where its positive end is on top.", "in_order": [{"state": "the surface before the step", "is": "a minimum", "energy_eV": 0.0, "lengths_Å": {"Ge46–Cl67": 3.53, "Ge49–Cl67": 2.16, "Ge46–Ge40": 2.61, "Ge49–Ge40": 2.44}, "bonded_neighbours_Å": {"Ge40": "Ge49 2.44, Ge50 2.44, Ge46 2.61, Ge31 2.64", "Ge46": "Cl64 2.14, Cl73 2.15, Cl75 2.15, Ge40 2.61", "Ge49": "Cl67 2.16, Ge43 2.42, Ge40 2.44, Ge42 2.46", "Cl67": "Ge49 2.16"}, "loewdin_charges_e": {"Ge40": -0.02, "Ge46": 0.72, "Ge49": 0.33, "Cl67": -0.18, "mean of all atoms": 0.03}, "gap_eV": {"r²SCAN+rVV10": 1.02, "HSE06-D3(BJ)": 1.43}, "band_edges_from_the_vacuum_eV": {"r²SCAN+rVV10": {"highest_filled": -6.35, "lowest_empty": -5.33}, "HSE06-D3(BJ)": {"highest_filled": -6.59, "lowest_empty": -5.16}}, "dipole_e_Å": -1.17}, {"state": "the path's start", "is": "a minimum", "energy_eV": 0.0, "lengths_Å": {"Ge46–Cl67": 3.97, "Ge49–Cl67": 2.15, "Ge46–Ge40": 2.61, "Ge49–Ge40": 2.44}}, {"state": "saddle 1", "is": "a saddle", "energy_eV": 0.4, "lengths_Å": {"Ge46–Cl67": 3.44, "Ge49–Cl67": 2.15, "Ge46–Ge40": 3.63, "Ge49–Ge40": 2.43}, "angles_deg": {"Ge49–Cl67–Ge46": 98, "Ge40–Ge46–Cl67": 62}, "imaginary_wavenumber_per_cm": 70, "bonded_neighbours_Å": {"Ge40": "Ge49 2.43, Ge50 2.44, Ge31 2.53", "Ge46": "Cl64 2.17, Cl73 2.17, Cl75 2.19", "Ge49": "Cl67 2.15, Ge40 2.43, Ge43 2.44, Ge42 2.44", "Cl67": "Ge49 2.15"}, "loewdin_charges_e": {"Ge40": 0.0, "Ge46": 0.66, "Ge49": 0.32, "Cl67": -0.17, "mean of all atoms": 0.03}, "moments_muB": {"cell": 0.0, "Ge46": 0.19, "Ge40": -0.15}, "gap_eV": {"r²SCAN+rVV10": 0.18, "HSE06-D3(BJ)": 0.41}, "dipole_e_Å": -1.36}, {"state": "intermediate 1", "is": "a minimum", "energy_eV": 0.09, "lengths_Å": {"Ge46–Cl67": 3.3, "Ge49–Cl67": 2.18, "Ge46–Ge40": 4.67, "Ge49–Ge40": 2.44}}, {"state": "intermediate 2", "is": "a minimum", "energy_eV": 0.09, "lengths_Å": {"Ge46–Cl67": 3.32, "Ge49–Cl67": 2.18, "Ge46–Ge40": 4.99, "Ge49–Ge40": 2.44}}, {"state": "saddle 2", "is": "a saddle", "energy_eV": 0.27, "lengths_Å": {"Ge46–Cl67": 2.63, "Ge49–Cl67": 2.29, "Ge46–Ge40": 4.68, "Ge49–Ge40": 2.44}, "angles_deg": {"Ge49–Cl67–Ge46": 125, "Ge40–Ge46–Cl67": 55}, "imaginary_wavenumber_per_cm": 193, "bonded_neighbours_Å": {"Ge40": "Ge49 2.44, Ge50 2.47, Ge31 2.48", "Ge46": "Cl64 2.14, Cl73 2.15, Cl75 2.16, Cl67 2.63", "Ge49": "Cl67 2.29, Ge40 2.44, Ge42 2.45, Ge43 2.45", "Cl67": "Ge49 2.29, Ge46 2.63"}, "loewdin_charges_e": {"Ge40": -0.07, "Ge46": 0.84, "Ge49": 0.27, "Cl67": -0.14, "mean of all atoms": 0.03}, "moments_muB": {"cell": -1.0, "Ge46": -0.25}, "gap_eV": {"r²SCAN+rVV10": 0.0, "HSE06-D3(BJ)": 0.08}, "dipole_e_Å": -1.04}, {"state": "intermediate 3", "is": "a minimum", "energy_eV": -0.2, "lengths_Å": {"Ge46–Cl67": 2.18, "Ge49–Cl67": 2.74, "Ge46–Ge40": 4.7, "Ge49–Ge40": 2.43}, "bonded_neighbours_Å": {"Ge40": "Ge49 2.43, Ge50 2.47, Ge31 2.52", "Ge46": "Cl64 2.10, Cl73 2.10, Cl75 2.11, Cl67 2.18", "Ge49": "Ge43 2.43, Ge40 2.43, Ge42 2.44, Cl67 2.74", "Cl67": "Ge46 2.18, Ge49 2.74"}, "loewdin_charges_e": {"Ge40": -0.11, "Ge46": 1.04, "Ge49": 0.24, "Cl67": -0.12, "mean of all atoms": 0.03}, "gap_eV": {"r²SCAN+rVV10": 0.84, "HSE06-D3(BJ)": 1.22}, "dipole_e_Å": -0.69}, {"state": "the path's end", "is": "no minimum, but the point to which the atoms were dragged", "energy_eV": 0.11, "lengths_Å": {"Ge46–Cl67": 2.13, "Ge49–Cl67": 3.95, "Ge46–Ge40": 5.76, "Ge49–Ge40": 2.4}}, {"state": "the surface after the step", "is": "a minimum", "lengths_Å": {"Ge49–Ge40": 2.45}, "bonded_neighbours_Å": {"Ge40": "Ge31 2.45, Ge49 2.45, Ge50 2.46", "Ge49": "Ge40 2.45, Ge42 2.53, Ge43 2.59"}, "loewdin_charges_e": {"Ge40": 0.15, "Ge49": 0.08, "mean of all atoms": 0.03}, "gap_eV": {"r²SCAN+rVV10": 0.77, "HSE06-D3(BJ)": 1.12}, "band_edges_from_the_vacuum_eV": {"r²SCAN+rVV10": {"highest_filled": -6.29, "lowest_empty": -5.52}, "HSE06-D3(BJ)": {"highest_filled": -6.5, "lowest_empty": -5.38}}, "dipole_e_Å": -1.07}, {"state": "the leaving gas", "is": "a molecule of GeCl₄", "lengths_Å": {"Ge46–Cl67": 2.11}, "bonded_neighbours_Å": {"Ge46": "Cl75 2.11, Cl64 2.11, Cl67 2.11, Cl73 2.12", "Cl67": "Ge46 2.11"}, "loewdin_charges_e": {"Ge46": 1.06, "Cl67": -0.19, "mean of all atoms": 0.06}, "homo_lumo_gap_eV": {"r²SCAN+rVV10": 5.29, "HSE06-D3(BJ)": 6.33}}]}, "structures": {"about": "Positions in Å of the reacting groups and the atoms that hold them, with the vacuum along +z. The minima and saddles are r²SCAN+rVV10's. The slab is periodic in its plane, so two bonded atoms may be printed a cell apart.", "the path's start": "Ge31 5.94 8.00 11.84; Ge40 6.12 8.07 14.48; Ge42 8.08 4.65 14.01; Ge43 10.15 8.15 13.99; Ge46 4.91 7.49 16.72; Ge49 8.25 6.93 14.84; Ge50 6.10 10.48 14.91; Cl64 3.55 9.08 17.17; Cl67 8.79 6.64 16.90; Cl73 6.08 7.35 18.50; Cl75 3.56 5.83 16.91", "saddle 1": "Ge31 5.96 8.05 11.77; Ge40 5.95 8.05 14.30; Ge42 8.05 4.63 14.06; Ge43 10.06 8.11 14.00; Ge46 4.93 7.46 17.74; Ge49 8.06 6.95 14.82; Ge50 6.05 10.43 14.82; Cl64 4.19 8.95 19.11; Cl67 8.25 7.02 16.96; Cl73 5.88 6.09 19.12; Cl75 3.12 6.38 17.13", "saddle 2": "Ge31 6.00 8.08 11.72; Ge40 5.69 7.96 14.17; Ge42 8.01 4.63 14.05; Ge43 9.95 8.10 14.06; Ge46 6.11 6.91 18.72; Ge49 7.86 6.98 14.71; Ge50 6.00 10.33 14.81; Cl64 6.26 8.64 19.97; Cl67 8.09 6.96 16.99; Cl73 6.12 5.17 19.97; Cl75 4.29 6.98 17.55", "the surface after the step": "Ge31 6.01 8.05 11.62; Ge40 6.55 8.07 14.01; Ge42 8.04 4.73 14.09; Ge43 9.74 8.08 14.08; Ge49 8.00 6.82 15.53; Ge50 6.05 10.35 14.80"}, "notes_on_the_results": {"doubts": ["The layer is crowded, with a Cl of the reacting atom 2.93 Å from another atom's, and the energies include that strain or its relief.", "In intermediate 1, intermediate 2 and saddle 2 the total moment doesn't fit the number of electrons, since levels are partly filled over the k-points. That is no true spin state of one reacting site.", "The program warned of the electronic state or energy of saddle 1 (cancelled moments)."]}, "run_times": ["search for the lowest product with the learned potential PET-MAD and D3(BJ), 3 runs (74 to 76 atoms): 110 to 217 s each on 16 vCPUs (AMD EPYC, Intel Xeon).", "r²SCAN+rVV10 relaxation, with the learned potential PET-MAD choosing the steps, 10 runs (71 to 76 atoms): 53 to 188 s each on 16 vCPUs (AMD EPYC, Intel Xeon, Intel Xeon 6975P-C).", "r²SCAN+rVV10 single point, with a search for lower electronic states, 23 runs (71 to 76 atoms): 121 to 878 s each on 16 vCPUs (AMD EPYC, Intel Xeon, Intel Xeon 6975P-C).", "r²SCAN+rVV10 relaxation of a molecule in the DFT code, with the learned potential PET-MAD choosing the steps, 3 runs (2 to 5 atoms): 11 to 68 s each on 8 vCPUs (AMD EPYC, Intel Xeon).", "r²SCAN+rVV10 single point of a molecule in the DFT code, with a search for lower electronic states, 3 runs (2 to 5 atoms): 14 to 20 s each on 8 vCPUs (AMD EPYC).", "relaxations with the learned potential PET-MAD and D3(BJ) (76 atoms): 191 s on 8 vCPUs (AMD EPYC).", "search for the step's paths with the learned potential PET-MAD and D3(BJ) (76 atoms): 4,349 s on 16 vCPUs (AMD EPYC).", "starts for a second search with the learned potential PET-MAD and D3(BJ) (76 atoms): 253 s on 8 vCPUs (AMD EPYC).", "searches for saddles and their ends with a learned potential, and not DFT (76 atoms): 15 s on one shared H100.", "single points on a second search's paths with the learned potential PET-MAD and D3(BJ) (76 atoms): 70 s on 4 vCPUs (AMD EPYC).", "r²SCAN+rVV10 search for saddles and their ends in the DFT code, with the learned potential PET-MAD choosing the steps, 2 runs (76 atoms): 9,345 to 15,738 s each on 16 vCPUs (Intel Xeon).", "first guesses at the step's saddles with the learned potential PET-MAD and D3(BJ) (76 atoms): 264 s on 16 vCPUs (AMD EPYC).", "relaxations with a learned potential, and not DFT (71 atoms): 5 s on one shared H100.", "checks of the proposed structures with the learned potential PET-MAD and D3(BJ) (76 atoms): 28 s on 8 vCPUs (AMD EPYC).", "rev-vdW-DF2 single point of a molecule in the DFT code, with a search for lower electronic states (5 atoms): 12 s on 8 vCPUs (AMD EPYC).", "RPBE single point of a molecule in the DFT code, with a search for lower electronic states (5 atoms): 7 s on 8 vCPUs (AMD EPYC).", "HSE06-D3(BJ) single point of a molecule in the DFT code, with a search for lower electronic states (5 atoms): 16 s on 8 vCPUs (AMD EPYC).", "rev-vdW-DF2 single point, with a search for lower electronic states (76 atoms): 183 s on 16 vCPUs (Intel Xeon).", "RPBE single point, with a search for lower electronic states (76 atoms): 142 s on 16 vCPUs (Intel Xeon).", "HSE06-D3(BJ) single point, with a search for lower electronic states (76 atoms): 24 s on one H100.", "rev-vdW-DF2 single points on 4 structures in the DFT code, with a search for lower electronic states (76 atoms): 856 s on 16 vCPUs (AMD EPYC).", "RPBE single points on 4 structures in the DFT code, with a search for lower electronic states (76 atoms): 1,166 s on 16 vCPUs (Intel Xeon).", "HSE06-D3(BJ) single points on 4 structures in the DFT code, with a search for lower electronic states (76 atoms): 149 s on one H100.", "r²SCAN+rVV10 force constants by finite differences in the DFT code, 5 runs (71 to 76 atoms): 1,072 to 6,677 s each on 16 vCPUs (AMD EPYC, AMD EPYC 9755, Intel Xeon).", "r²SCAN+rVV10 force constants by finite differences in the DFT code (5 atoms): 77 s on 8 vCPUs (AMD EPYC).", "single points of a molecule or a capped cluster in HSE06-D3(BJ), ωB97M-V, r²SCAN+rVV10, in a triple-zeta basis, in the DFT code, 4 runs (5 to 23 atoms): 8 to 48 s each on 8 vCPUs (AMD EPYC)."]}